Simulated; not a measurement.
{"formula": "ScZr2Sb2", "space_group": "P4/mbm", "property": "relaxed structure and formation energy", "method": {"name": "r²SCAN", "program": "dft", "known_error": "On compounds other than oxides and halides in our tests, it missed measured formation enthalpies by 0.06 eV per atom and volumes by 1.6% on average. Its competing phases and elements may have used any of our builds. Put on one zero, their energies agreed within 0.13 meV per atom in nine of ten, but about one magnetic run in fifty ended in another state."}, "notes": ["A learned potential took the relaxation's first steps, and DFT finished it. No distortion of lower symmetry was looked for, except any that an order of spins or orbitals brings, so the crystal may be unstable against one.", "The values with spin–orbit coupling rest on a further run, with no atom moved. All the others leave it out.", "The hull is built from a list of measured and predicted phases of these elements, in the same method. Most of those were relaxed by a learned potential and then loosely by DFT, which in a few left the potential's cell as it was.", "In our tests the cohesive energies of 22 transition metals missed by 0.4 eV per atom on average, and a compound carries its elements' errors in proportion.", "The states at the Fermi level are averaged over about 0.1 eV.", "Our list of phases has no other structure of this formula, so none was compared."], "structure": {"cell": {"a": 7.75, "c": 3.83}, "sites": [["Sc", "2a", 0, 0, 0], ["Zr", "4h", 0.1496, 0.6496, 0.5], ["Sb", "4g", 0.3522, 0.8522, 0]], "relaxed_in": "r²SCAN", "before_relaxation": {"source": "a calculated one from the Alexandria database", "space_group": "P4/mbm", "cell": {"a": 7.777, "c": 3.823}, "sites": [["Sc", "2a", 0, 0, 0], ["Zr", "4h", 0.1509, 0.6509, 0.5], ["Sb", "4g", 0.3534, 0.8534, 0]]}}, "values": {"formation_energy_eV_per_atom": -0.812, "energy_above_hull_meV_per_atom": 83, "cohesive_energy_eV_per_atom": 4.91, "band_gap_eV": 0.0, "states_at_fermi_level_per_eV_per_atom": 0.51, "unenhanced_sommerfeld_coefficient_mJ_per_K2_per_mol_of_atoms": 1.2, "density_g_per_cm3": 6.8, "volume_Å3_per_atom": 23.0, "magnetic_order": "none", "formation_energy_with_spin_orbit_eV_per_atom": -0.812, "band_gap_with_spin_orbit_eV": 0.0, "states_at_fermi_level_with_spin_orbit_per_eV_per_atom": 0.52, "dimensions_of_bonding": 3, "is_polar": false, "nearest_neighbours_Å": {"Zr–Sb": 2.93, "Sc–Sb": 2.96}, "neighbours": {"Sc": "4 Sb at 2.96 Å, 8 Zr at 3.52 Å and 2 Sc at 3.83 Å", "Zr": "6 Sb (2 at 2.93 and 4 at 3.00 Å), 1 Zr at 3.28 Å and 4 Sc at 3.52 Å", "Sb": "6 Zr (2 at 2.93 and 4 at 3.00 Å), 2 Sc at 2.96 Å and 1 Sb at 3.24 Å"}, "lowest_mixture_of_other_formulas": [{"formula": "Zr2Sb", "space_group": "I4/mmm", "share_of_atoms": 0.6, "formation_energy_eV_per_atom": -0.745, "structure_is_from": "the Materials Project"}, {"formula": "ScSb", "space_group": "Fm-3m", "share_of_atoms": 0.4, "formation_energy_eV_per_atom": -1.121, "structure_is_from": "the Materials Project"}], "energy_above_that_mixture_meV_per_atom": 83}, "notes_on_the_results": {"notes": ["The formation energy is relative to hcp Sc (ferromagnetic in r²SCAN, unlike the real metal; the moments lower that metal by about 40 meV per Sc atom), ω-Zr (lower in r²SCAN than its usual form) and rhombohedral Sb.", "No lower state came from starting with parallel or opposed spins."]}, "run_times": {"relaxation_and_ground_state": ["The learned potential PET-MAD, first guess at the structure, which DFT may not use (10 atoms): 12 s on 4 vCPUs (AMD EPYC).", "r²SCAN single point, 8 runs (10 atoms): from 9 s (160 k-points, light settings) to 18 s (160 k-points, spin-polarised, light settings) on 4 vCPUs (AMD EPYC), summing to 1.9 min.", "r²SCAN single point, 3 runs (20 atoms, spin-polarised, light settings): from 13 s (96 k-points) to 18 s (80 k-points) on 16 vCPUs (AMD EPYC), summing to 47 s.", "r²SCAN relaxation (10 atoms, 160 k-points, 5 steps): 16 s on 4 vCPUs (AMD EPYC).", "r²SCAN single point with band energies (10 atoms, 180 k-points, bands at 118 k-points): 9 s on 16 vCPUs (Intel Xeon).", "r²SCAN single point with density of states (10 atoms, 108 k-points, 864-point k-mesh for the density of states): 21 s on 4 vCPUs (AMD EPYC).", "r²SCAN+SOC single point with density of states (10 atoms, 108 k-points, 864-point k-mesh for the density of states): 27 s on 16 vCPUs (Intel Xeon).", "Together these used 33 vCPU-minutes."]}}